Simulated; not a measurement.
{"formula": "RbMgSn", "space_group": "C2/m", "property": "spin–orbit splittings at the band edges", "method": {"name": "r²SCAN with spin–orbit coupling", "program": "dft", "known_error": "In our tests on 11 semiconductors with no atom heavier than tellurium, r²SCAN's split-off energies were typically 5% under the measured ones (in Carrier and Wei, arXiv:cond-mat/0403409), while its gaps are usually too narrow, and its spin splittings have had only one test against measurement (Sakano et al., arXiv:1205.3005)."}, "notes": ["The bands, and so the gap, were made self-consistent with spin–orbit coupling, with no atom moved.", "The crystal has an inversion, which with time reversal keeps every level twofold, so no band's spins are split.", "Coordinates of k are in the reciprocal axes of the conventional cell."], "caution": "The crystal's structure or ground state is in some doubt; see the notes after the results.", "structure": {"cell": {"a": 6.656, "b": 7.933, "c": 8.217, "beta": 95.94}, "sites": [["Rb", "4i", 0.2378, 0, 0.3631], ["Mg", "4g", 0, 0.2008, 0], ["Sn", "4i", 0.3156, 0, 0.8485]], "relaxed_in": "r²SCAN", "starting_structure": "a calculated one from the Alexandria database"}, "values": {"r²SCAN_gap_without_the_coupling_eV": 0.29, "r²SCAN_gap_with_the_coupling_eV": 0.26, "valence_top_at": "near k = (0.36, 0, 0.42)", "conduction_bottom_at": "zone-boundary point k = (0, 1, 0.5)", "valence_spin_splitting_meV": 0, "valence_spin_splitting_coefficient_α_eV_Å": 0, "conduction_spin_splitting_meV": 0, "conduction_spin_splitting_coefficient_α_eV_Å": 0}, "ground_state": {"method": "r²SCAN", "program": "dft", "energy_above_hull_meV_per_atom": 29, "magnetic_order": "none"}, "notes_on_the_results": {"notes": ["Without the coupling, neither edge is a threefold level that lies clear of the other bands, so no split-off energy is given.", "The remaining notes are on the crystal's structure and ground state.", "In r²SCAN, a gap as narrow as this crystal's is often half the real one, or less."]}, "run_times": {"this_property": ["r²SCAN+SOC single point with band energies (6 atoms, 72 k-points, with a search for the band edges over many further k-points): 12 s on 16 vCPUs (Intel Xeon)."]}}